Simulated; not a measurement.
{"formula": "Zr4MoZn3", "space_group": "P4/mmm", "property": "orbital make-up of the electronic states", "method": {"name": "r²SCAN, with Löwdin's projections of the states", "program": "our DFT code", "known_error": "In our tests on 61 crystals, our DFT code and VASP agreed within 0.05 eV on a centre and 1 point on a share nine times in ten, but another choice of orbitals often changes a share by 10 to 60% of itself, and typically moves a centre by 0.1 eV, or by 0.3 for an early metal's d and 0.7 for a metal's p."}, "notes": ["Our DFT code projects the states on free atoms' orbitals, made orthogonal by Löwdin's method, and our own script averages over energy, so counts and shares are approximate.", "A shell's centre is the mean energy of the middle 80% of its filled states, over all its element's atoms, and its marks are the means around their 10% and 90% points. Its count includes its share of the bonds, so a formally empty shell has one too.", "In our tests against measurement (in arXiv:1505.05245 and arXiv:2007.11150), r²SCAN put the d states of Zn and Cd 1.6 to 3.2 eV too high.", "Energies are from the Fermi level, and states are counted down to −17 eV. A shell may have gaps between its marks, so its centre is a mean and needn't be a level. Weight in a distant band can pull a mark far out, and the centre too.", "Densities of states are of both spins, and are converged to about 5%, except beside narrow peaks and in dips. Those at the Fermi level are averaged over about 0.1 eV, so beside a steep edge they take in its tail.", "The rest of the states lies in shells that aren't named, such as most elements' outer s, or in no orbital, as between the atoms. Most metals' empty p shells aren't projected on, so their neighbours' counts and shares take in part of that weight."], "structure": {"cell": {"a": 3.377, "c": 13.011}, "sites": [["Zr", "2g", 0, 0, 0.1205], ["Zr", "2g", 0, 0, 0.3743], ["Mo", "1c", 0.5, 0.5, 0], ["Zn", "1d", 0.5, 0.5, 0.5], ["Zn", "2h", 0.5, 0.5, 0.2488]], "relaxed_in": "r²SCAN", "starting_structure": "a calculated one from the Alexandria database"}, "values": {"filled_shells": {"Zr 4d": {"electrons_per_atom": 3.4, "centre_eV": -1.63, "lower_mark_eV": -4.4, "upper_mark_eV": -0.3}, "Mo 4d": {"electrons_per_atom": 5.5, "centre_eV": -1.51, "lower_mark_eV": -2.9, "upper_mark_eV": -0.5}, "Zn 3d": {"electrons_per_atom": 9.9, "centre_eV": -7.17, "lower_mark_eV": -7.3, "upper_mark_eV": -7.0}}, "states_at_the_fermi_level_per_eV_per_atom": 0.61, "mean_states_per_eV_per_atom_in_ranges_from_the_fermi_level": {"−1.5 to 0 eV": 1.02, "−0.3 to 0 eV": 0.68, "0 to 0.3 eV": 0.57, "0 to 1.5 eV": 0.57}, "shares_at_the_fermi_level_percent": {"Zr 4d": 56, "Mo 4d": 19, "Zn 3d": 1, "the rest": 24}, "states_at_the_fermi_level_per_eV_per_atom_of_its_element": {"Zr 4d": 0.69, "Mo 4d": 0.92, "Zn 3d": 0.013}}, "ground_state": {"method": "r²SCAN", "program": "our DFT code", "energy_above_hull_meV_per_atom": 11, "magnetic_order": "none"}, "notes_on_the_results": {"notes": ["Within 1.5 eV of the Fermi level the density of states, per eV and atom and averaged over about 0.1 eV, is highest (1.23) at −0.75 eV. It stays above half of that from −1.63 to −0.03 eV, which reaches beyond those 1.5 eV. Within 1.5 eV of the Fermi level it is lowest (0.38) at +0.60 eV."]}, "run_times": {"this_property": ["Our DFT code, r²SCAN single point with density of states (8 atoms, 363 k-points, 1,805-point k-mesh for the density of states): 35 s on 4 vCPUs (AMD EPYC)."]}}